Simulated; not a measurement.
{"material": "amorphous Al₄₅B₂₇Si₂₃Ba₅ oxide", "nominal_atomic_percent": {"Al": 17.37, "B": 10.42, "Ba": 1.93, "O": 61.39, "Si": 8.88}, "how_its_cells_were_made": "The learned potential PET-MAD-S 1.6 cooled 6 melts of about 101 atoms (starting temperature 3800 to 4400 K) at 110 to 120 K/ps, with its pressure corrected to DFT's, to 45% of their starting temperature, and then to 300 K in a few ps. VASP, in r²SCAN+rVV10 without spin, then relaxed each glass's atoms and volume at 0 K. Springs kept the hot anions from pairing. So fast a quench leaves more disorder than a real glass has, and the composition may really crystallise or unmix.", "cell": "Number 3 of 6. One cell's values scatter about the glass's.", "atoms_in_the_cell": {"Al": 18, "B": 10, "Ba": 2, "O": 62, "Si": 9}, "structure": {"method": "A learned potential's quench, last relaxed in r²SCAN+rVV10 by our DFT code.", "cubic_cell_side_angstrom": 10.933, "positions_angstrom": {"Al": [[1.35, 0.31, 6.9], [4.37, 2.25, 3.43], [3.7, 5.55, 2.85], [8.28, 1.23, 4.95], [8.16, 9.39, 3.52], [1.76, 7.77, 8.59], [10.37, 2.66, 1.27], [2.81, 10.67, 9.4], [7.07, 0.95, 2.07], [6.66, 8.3, 5.82], [0.44, 9.64, 4.11], [4.81, 0.87, 0.4], [7.31, 3.11, 0.19], [0.36, 3.48, 6.71], [1.09, 8.35, 0.13], [0.3, 1.74, 8.81], [9.78, 10.41, 6.89], [1.95, 3.35, 2.63]], "B": [[1.85, 8.24, 5.67], [6.99, 7.5, 1.54], [9.9, 5.6, 1.42], [4.78, 3.87, 7.97], [5.64, 5.46, 1.06], [5.5, 5.91, 4.86], [10.49, 2.88, 4.2], [5.07, 3.27, 10.47], [1.02, 6.28, 2.24], [4.12, 9.47, 4.8]], "Ba": [[5.67, 0.28, 7.54], [9.89, 6.54, 5.52]], "O": [[1.43, 3.08, 0.93], [6.76, 6.14, 1.47], [10.6, 3.85, 5.17], [3.83, 2.66, 0.1], [3.69, 4.38, 7.33], [5.97, 2.14, 10.44], [7.61, 0.19, 3.6], [10.6, 6.02, 2.55], [8.14, 2.19, 1.4], [1.43, 7.98, 6.93], [10.56, 0.97, 1.59], [0.22, 3.11, 3.01], [10.17, 5.18, 9.3], [6.3, 10.79, 0.77], [1.29, 2.05, 7.09], [4.82, 4.01, 9.31], [7.83, 9.83, 9.55], [9.92, 9.66, 3.1], [0.26, 7.49, 9.65], [5.76, 3.23, 7.25], [3.94, 10.34, 3.74], [2.68, 6.35, 8.83], [10.37, 2.54, 10.26], [4.88, 2.05, 5.08], [4.43, 0.15, 9.75], [3.05, 8.82, 5.39], [5.63, 4.54, 4.85], [8.23, 8.67, 5.09], [8.38, 0.33, 6.42], [6.4, 6.62, 5.57], [0.28, 10.47, 5.68], [2.76, 10.66, 7.64], [6.84, 8.21, 0.36], [2.0, 3.81, 9.36], [3.39, 0.05, 1.18], [5.88, 4.19, 0.51], [7.39, 8.11, 2.66], [10.09, 3.01, 7.95], [9.45, 8.86, 7.57], [1.15, 4.95, 7.16], [2.2, 9.03, 9.82], [4.49, 6.44, 4.1], [1.8, 1.31, 9.83], [10.9, 9.54, 0.52], [1.91, 5.39, 2.79], [9.83, 1.73, 4.36], [3.65, 3.8, 3.03], [9.55, 6.61, 0.54], [0.91, 8.03, 4.65], [5.44, 1.65, 2.19], [2.68, 1.61, 3.18], [1.44, 7.24, 1.39], [8.04, 3.69, 9.68], [9.67, 4.32, 1.12], [4.39, 5.87, 1.29], [7.41, 2.68, 5.26], [6.8, 8.6, 7.55], [8.54, 10.22, 1.19], [1.48, 10.19, 2.88], [10.88, 0.18, 8.11], [8.49, 7.21, 9.18], [5.35, 9.38, 5.35]], "Si": [[2.85, 0.03, 2.68], [8.12, 8.62, 8.45], [9.58, 3.68, 9.36], [10.13, 10.4, 1.57], [5.94, 3.17, 5.61], [7.36, 9.73, 0.17], [9.82, 6.63, 9.89], [2.29, 2.74, 10.53], [2.4, 4.92, 8.19]]}}, "density": {"method": "The volume that VASP's r²SCAN+rVV10 gave after the learned potential's quench.", "known_error": "It was 4% from the measured density (root mean square) in 45 oxide glasses and dense films.", "g_per_cm3": 2.68}, "thermal_conductivity": {"method": "Calculated by the harmonic theory of Allen and Feldman, in r²SCAN+rVV10 without spin, by our plane-wave PAW DFT code. That relaxed the cell's atoms again at its volume, to 0.003 eV/Å, and found its force constants by perturbation theory, at 500 eV and Γ. They were interpolated to 4×4×4 wavevectors, with the long-ranged forces of the Born charges. A mode's diffusivity sums its couplings to the others by the heat flux, and we gave that sum's delta function a Gaussian's standard deviation of 1.6 meV, which is four spacings of the lower half of the modes. The modes have Bose–Einstein statistics, and the structure is frozen at every temperature. Anharmonicity, the long free paths of sound waves, any electrons' heat and a film's interfaces are left out.", "known_error": "It usually reads low, and it failed its check on films. For about 55 bulk oxide glasses at room temperature, it gave a median 0.8 of the measured value, and 0.65 to 1.1 for eight in ten. About a quarter of those were measured as diffusivities, which we multiplied by our own heat capacities. For 19 oxide and nitride films the median was 0.8 too, but that range was 0.5 to 1.6, and it predicted the changes between one laboratory's films no better than assuming none. In–Zn and In–Ga–Zn oxides read 0.45 to 0.75, and no oxide of Hf or Zr could be checked. Other temperatures are nearly unchecked, and the cold values can be much lower still, as Si₃N₄'s was at 100 K.", "cautions": ["Some of these results are doubtful; see the notes after them."], "at_300_k_w_per_m_k": 0.829, "along_x_y_and_z_at_300_k_w_per_m_k": [0.838, 0.799, 0.85], "by_temperature_w_per_m_k": {"100 K": 0.393, "150 K": 0.558, "200 K": 0.677, "250 K": 0.764, "300 K": 0.829, "400 K": 0.916, "500 K": 0.969, "600 K": 1.0}, "notes_on_the_results": {"cautions": ["In this cell, some interpolated modes away from Γ are imaginary, and are left out."]}}, "dielectric_response": {"method": "Perturbation theory in r²SCAN+rVV10 by our DFT code, on a shifted 2×2×2 mesh, with the ions' part from the harmonic modes at Γ. One soft mode can dominate that part in a cell.", "known_error": "These weren't themselves checked against measurements. In 356 oxide cells both constants were a median 2% above those of a method in VASP, whose static constant erred by about 25% against measured oxides. That one was 1.6 to 1.8 times too high for five of nine films with much La or Zr, and only 0.4 to 0.6 of the four highest measured constants, those of Nb₂O₅, SrTa₂O₆, LaLuO₃ and a bismuth borate.", "electronic_dielectric_constant": 2.43, "static_dielectric_constant": 8.97, "mean_born_charges_e": {"Al": 2.68, "B": 2.25, "Ba": 2.62, "O": -1.68, "Si": 3.16}}, "run_times": ["r²SCAN+rVV10 relaxation, perturbation theory with a field and Allen–Feldman sums in our DFT code (101 atoms): 383 s on 16 vCPUs (AMD EPYC)."]}